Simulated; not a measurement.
{"formula": "Bi2CrSe4", "space_group": "C2/m", "property": "relaxed structure and formation energy", "method": {"name": "r²SCAN+rVV10", "program": "dft"}, "notes": ["A learned potential took the relaxation's first steps, and DFT finished it. No distortion of lower symmetry was looked for, except any that an order of spins or orbitals brings, so the crystal may be unstable against one.", "The values with spin–orbit coupling rest on a further run, with no atom moved and the spins started along c. All the others leave it out. In our tests on four compounds of Pb, formation energies lay 0.12 eV per atom below measured enthalpies on average without the coupling, and 0.03 below with it.", "The hull is built from a list of measured and predicted phases of these elements, in the same method. Most of those were relaxed by a learned potential and then loosely by DFT, which in a few left the potential's cell as it was.", "In our tests the cohesive energies of 22 transition metals missed by 0.4 eV per atom on average, and a compound carries its elements' errors in proportion.", "Without spin–orbit coupling, which lowers free atoms of Tl, Pb, Bi and Po, the cohesive energy is too high.", "The states at the Fermi level are averaged over about 0.1 eV.", "A label such as Bi1 counts that element's sites, in the structure's order.", "Our list of phases has no other structure of this formula, so none was compared.", "Without a U, r²SCAN+rVV10 can turn an insulating sulfide or selenide with moments into a metal, as r²SCAN did GaV₄S₈ in our tests, though most such metals had no gap in HSE06 either.", "r²SCAN+rVV10 can give a metal moments that are too large, or that the real one lacks, and can choose the wrong order."], "values": {"formation_energy_eV_per_atom": -0.502, "energy_above_hull_meV_per_atom": 59, "cohesive_energy_eV_per_atom": 3.31, "band_gap_eV": 0.0, "states_at_fermi_level_per_eV_per_atom": 0.15, "unenhanced_sommerfeld_coefficient_mJ_per_K2_per_mol_of_atoms": 0.35, "density_g_per_cm3": 7.21, "volume_Å3_per_atom": 25.85, "magnetic_order": "ferromagnetic", "kind_of_order_is_decided_in_this_method": true, "net_moment_μB_per_formula_unit": 4.0, "formation_energy_with_spin_orbit_eV_per_atom": -0.44, "band_gap_with_spin_orbit_eV": 0.0, "states_at_fermi_level_with_spin_orbit_per_eV_per_atom": 0.23, "dimensions_of_bonding": 3, "is_polar": false, "nearest_neighbours_Å": {"Cr–Se": 2.53, "Bi–Se": 2.77}, "neighbours": {"Bi1": "6 Se at 2.82 to 3.06 Å [BiSe₆ octahedron, angles 83 to 96°]", "Bi2": "7 Se (5 at 2.77 to 3.09 and 2 at 3.49 Å)", "Cr1 and Cr2": "6 Se at 2.53 to 2.73 Å [CrSe₆ octahedron, angles 83 to 97°]", "Se1": "1 Cr at 2.53 Å and 3 Bi (2 at 2.85 and 1 at 3.04 Å)", "Se2": "1 Cr at 2.58 Å and 4 Bi (2 at 2.84 and 2 at 3.49 Å)", "Se3 and Se4": "2 Cr at 2.72 to 2.73 Å and 3 Bi at 2.77 to 3.09 Å"}, "shortest_distances_of_other_pairs_Å": {"Bi–Cr": 3.91}, "lowest_mixture_of_other_formulas": [{"formula": "BiCrSe3", "space_group": "Pnma", "share_of_atoms": 0.714, "formation_energy_eV_per_atom": -0.639, "structure_is_by_analogy": true}, {"formula": "Bi2Se3", "space_group": "R-3m", "share_of_atoms": 0.238, "formation_energy_eV_per_atom": -0.439, "structure_is_from": "the Materials Project"}, {"formula": "Bi", "share_of_atoms": 0.048}], "energy_above_that_mixture_meV_per_atom": 59}, "structure": {"cell": {"a": 13.061, "b": 4.071, "c": 15.099, "beta": 115.62}, "sites": [["Bi", "4i", 0.2178, 0, 0.3714], ["Bi", "4i", 0.3488, 0, 0.141], ["Cr", "2a", 0, 0, 0], ["Cr", "2c", 0, 0, 0.5], ["Se", "4i", 0.0137, 0, 0.1723], ["Se", "4i", 0.1617, 0, 0.6755], ["Se", "4i", 0.346, 0, 0.9568], ["Se", "4i", 0.4049, 0, 0.5576]], "relaxed_in": "r²SCAN+rVV10", "before_relaxation": {"source": "a guess, made by putting other elements into another crystal's structure, and relaxing or resizing it with learned potentials", "space_group": "C2/m", "cell": {"a": 13.13, "b": 4.079, "c": 15.413, "beta": 115.05}, "sites": [["Bi", "4i", 0.2202, 0, 0.3715], ["Bi", "4i", 0.3483, 0, 0.1353], ["Cr", "2a", 0, 0, 0], ["Cr", "2c", 0, 0, 0.5], ["Se", "4i", 0.0124, 0, 0.1684], ["Se", "4i", 0.1569, 0, 0.672], ["Se", "4i", 0.3462, 0, 0.9556], ["Se", "4i", 0.4007, 0, 0.5535]]}}, "notes_on_the_results": {"notes": ["Through its 6 Se, Bi1 shares edges with 5 Bi and 3 Cr, and corners with 4 Bi (Bi–Se–Bi 116 to 146°) and 3 Cr. Through its 7 Se, Bi2 shares faces with 2 Bi, edges with 3 Bi and 3 Cr, and corners with 4 Bi and 4 Cr. Through its 6 Se, Cr1 shares edges with 6 Bi and 2 Cr, and corners with 6 Bi. Through its 6 Se, Cr2 shares edges with 6 Bi and 2 Cr, and corners with 8 Bi.", "The formation energy is relative to rhombohedral Bi, antiferromagnetic bcc Cr and trigonal Se.", "The relaxed crystal is itself among the listed phases, one built by analogy with a form of Bi₂MnSe₄.", "It has no gap, as the valence and conduction bands overlap, by at least 0.44 eV.", "With spin–orbit coupling it has no gap, as the valence and conduction bands, of both spins together, overlap by at least 0.41 eV. Without it there is none, as they overlap by at least 0.44 eV. The two overlaps come from different k-points, so a change in them needn't all be the coupling's."], "on_the_method": {"known_error": "On compounds with a large volume per atom in our tests, it missed measured formation enthalpies by 0.06 eV per atom and volumes by 1.7% on average. Its competing phases and elements may have used any of our builds. Put on one zero, their energies agreed within 0.13 meV per atom in nine of ten, but about one magnetic run in fifty ended in another state."}}, "run_times": {"relaxation_and_ground_state": ["The learned potential PET-OMat, first guess at the structure, which DFT may not use (14 atoms): 11 s on 4 vCPUs (AMD EPYC).", "r²SCAN+rVV10 single point, 22 runs (spin-polarised): from 12 s (14 atoms, 36 k-points) to 1.7 min (56 atoms, 48 k-points, light settings) on 16 vCPUs (AMD EPYC), summing to 16 min.", "r²SCAN+rVV10 relaxation (14 atoms, 135 k-points, spin-polarised, 9 steps): 58 s on 16 vCPUs (AMD EPYC).", "r²SCAN+rVV10 single point with band energies, 6 runs (14 atoms, 320 k-points, spin-polarised): from 39 s (bands at 10 k-points) to 60 s (bands at 34 k-points) on 16 vCPUs (AMD EPYC), summing to 5.0 min.", "r²SCAN+rVV10 single point with density of states (14 atoms, 64 k-points, 512-point k-mesh for the density of states, spin-polarised): 31 s on 16 vCPUs (AMD EPYC).", "r²SCAN+rVV10+SOC single point with density of states (14 atoms, 64 k-points, 512-point k-mesh for the density of states): 1.8 min on 16 vCPUs (AMD EPYC).", "r²SCAN+rVV10+SOC single point with band energies (14 atoms, 64 k-points, bands at 19 k-points): 47 s on 16 vCPUs (AMD EPYC).", "Together these used 6.7 vCPU-hours."]}}